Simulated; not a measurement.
{"formula": "C10H15ClN4O4", "space_group": "P2_1", "property": "orbital make-up of the electronic states", "method": {"name": "r²SCAN+rVV10, with Löwdin's projections of the states", "program": "our DFT code", "known_error": "In our tests on 61 crystals, our DFT code and VASP agreed within 0.05 eV on a centre and 1 point on a share nine times in ten, but another choice of orbitals often changes a share by 10 to 60% of itself, and typically moves a centre by 0.1 eV, or by 0.3 for an early metal's d and 0.7 for a metal's p."}, "notes": ["Our DFT code projects the states on free atoms' orbitals, made orthogonal by Löwdin's method, and our own script averages over energy, so counts and shares are approximate.", "A shell's centre is the mean energy of the middle 80% of its filled states, over all its element's atoms, and its marks are the means around their 10% and 90% points. Its count includes its share of the bonds, so a formally empty shell has one too.", "What a shell has below the lowest energy that is counted, as in the 2s bands of N, O and F, is left out, so its count can be short.", "Energies are from the valence-band top, and states are counted down to −12 eV. A shell may have gaps between its marks, so its centre is a mean and needn't be a level. Weight in a distant band can pull a mark far out, and the centre too.", "The shares of the highest filled and the lowest empty state are means over any states that are degenerate with them. Those within 0.3 eV can differ, since a flatter band nearby can outweigh that state.", "The rest of the states lies in shells that aren't named, such as most elements' outer s, or in no orbital, as between the atoms.", "The remaining notes are on the crystal's structure and ground state.", "In a crystal of molecules, the gap in r²SCAN+rVV10 was typically 35 to 45% narrower than by G₀W₀ in our tests."], "structure": {"cell": {"a": 9.439, "b": 5.138, "c": 12.678, "beta": 106.21}, "sites": [["C", "2a", 0.0275, 0, 0.09], ["C", "2a", 0.0464, 0.8037, 0.1822], ["C", "2a", 0.1406, 0.5919, 0.5067], ["C", "2a", 0.1888, 0.8006, 0.3734], ["C", "2a", 0.2351, 0.8816, 0.7396], ["C", "2a", 0.2805, 0.0872, 0.1368], ["C", "2a", 0.2837, 0.8951, 0.4729], ["C", "2a", 0.3099, 0.894, 0.2303], ["C", "2a", 0.3142, 0.8841, 0.8613], ["C", "2a", 0.3252, 0.7423, 0.6737], ["H", "2a", 0.0048, 0.1913, 0.1199], ["H", "2a", 0.049, 0.3145, 0.7858], ["H", "2a", 0.0202, 0.8898, 0.6806], ["H", "2a", 0.065, 0.4441, 0.979], ["H", "2a", 0.0555, 0.6059, 0.1519], ["H", "2a", 0.0959, 0.4521, 0.5525], ["H", "2a", 0.2238, 0.0875, 0.7144], ["H", "2a", 0.2468, 0.9784, 0.9072], ["H", "2a", 0.2629, 0.2817, 0.1675], ["H", "2a", 0.3333, 0.7023, 0.2002], ["H", "2a", 0.3357, 0.5374, 0.6967], ["H", "2a", 0.3737, 0.0937, 0.1018], ["H", "2a", 0.4034, 0.9515, 0.2976], ["H", "2a", 0.4221, 0.9767, 0.8785], ["H", "2a", 0.4342, 0.8268, 0.6871], ["O", "2a", 0.0959, 0.7629, 0.7196], ["O", "2a", 0.1549, 0.0129, 0.0507], ["O", "2a", 0.3796, 0.2511, 0.4136], ["O", "2a", 0.4015, 0.2104, 0.5888], ["N", "2a", 0.098, 0.6179, 0.3981], ["N", "2a", 0.1786, 0.8711, 0.2692], ["N", "2a", 0.2504, 0.7518, 0.5564], ["N", "2a", 0.3599, 0.1274, 0.4925], ["Cl", "2a", 0.346, 0.5581, 0.9177]], "relaxed_in": "r²SCAN+rVV10", "starting_structure": "a measured one from the Crystallography Open Database"}, "values": {"filled_shells": {"C 2p": {"electrons_per_atom": 2.6, "centre_eV": -5.87, "lower_mark_eV": -9.4, "upper_mark_eV": -2.2}, "H 1s": {"electrons_per_atom": 0.7, "centre_eV": -5.86, "lower_mark_eV": -9.9, "upper_mark_eV": -2.5}, "O 2p": {"electrons_per_atom": 4.5, "centre_eV": -3.78, "lower_mark_eV": -8.6, "upper_mark_eV": -1.3}, "N 2p": {"electrons_per_atom": 2.9, "centre_eV": -5.69, "lower_mark_eV": -9.6, "upper_mark_eV": -1.3}, "Cl 3p": {"electrons_per_atom": 5.1, "centre_eV": -3.15, "lower_mark_eV": -6.0, "upper_mark_eV": -2.1}}, "shares_within_0.3_eV_of_the_valence_band_top_percent": {"N 2p": 45, "C 2p": 28, "O 2p": 16, "H 1s": 8, "the rest": 3}, "shares_within_0.3_eV_of_the_conduction_band_bottom_percent": {"O 2p": 35, "N 2p": 34, "C 2p": 25, "H 1s": 2, "the rest": 4}, "shares_of_the_highest_filled_state_percent": {"N 2p": 43, "C 2p": 29, "O 2p": 17, "H 1s": 8, "the rest": 3}, "shares_of_the_lowest_empty_state_percent": {"N 2p": 34, "O 2p": 32, "C 2p": 28, "H 1s": 2, "the rest": 5}}, "ground_state": {"method": "r²SCAN+rVV10", "program": "our DFT code", "energy_above_hull_meV_per_atom": 354, "magnetic_order": "none"}, "notes_on_the_results": {"notes": ["The remaining notes are on the crystal's structure and ground state.", "Its volume ends 6% smaller than in the measured structure from which it began. The calculation leaves out thermal and zero-point expansion."]}, "run_times": {"this_property": ["Our DFT code, r²SCAN+rVV10 single point with density of states (68 atoms, 45 k-points, 330-point k-mesh for the density of states): 14 min on 16 vCPUs (Intel Xeon)."]}}